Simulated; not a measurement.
{"formula": "C15H13F", "space_group": "Cc", "property": "band gap under pressure", "method": {"name": "r²SCAN+rVV10, from cells of slightly less and more volume with the shape and atoms relaxed, at 0 K", "program": "dft", "known_error": "In our tests of r²SCAN on nine mostly stiff crystals without moments, the gap's dE/d ln V was on average 1.0 eV from the measured one and its dE/dP 7 meV per GPa, though a soft crystal's error per GPa can be many times that."}, "notes": ["Its molecules, chains or layers are only weakly bound to one another, so the modulus, and any slope per GPa, is rough.", "The remaining notes are on the crystal's structure and ground state.", "In a crystal of molecules, the gap in r²SCAN+rVV10 was typically 35 to 45% narrower than by G₀W₀ in our tests."], "caution": "Some of these results are doubtful; see the notes after them.", "structure": {"cell": {"a": 7.68, "b": 17.236, "c": 8.01, "beta": 92.86}, "sites": [["C", "4a", 0, 0.0322, 0], ["C", "4a", 0.0069, 0.2703, 0.5576], ["C", "4a", 0.0523, 0.0901, 0.1128], ["C", "4a", 0.1819, 0.2661, 0.5575], ["C", "4a", 0.2371, 0.1378, 0.7001], ["C", "4a", 0.2416, 0.3942, 0.4235], ["C", "4a", 0.2718, 0.1904, 0.5732], ["C", "4a", 0.291, 0.3361, 0.5386], ["C", "4a", 0.3241, 0.0671, 0.7116], ["C", "4a", 0.3456, 0.4591, 0.4036], ["C", "4a", 0.3718, 0.291, 0.0524], ["C", "4a", 0.3987, 0.1708, 0.4608], ["C", "4a", 0.4499, 0.3443, 0.6307], ["C", "4a", 0.4456, 0.0472, 0.596], ["C", "4a", 0.4832, 0.0997, 0.4706], ["H", "4a", 0.0118, 0.5084, 0.1038], ["H", "4a", 0.0791, 0.4145, 0.8805], ["H", "4a", 0.0804, 0.0188, 0.4859], ["H", "4a", 0.1743, 0.0848, 0.1859], ["H", "4a", 0.1223, 0.3877, 0.3472], ["H", "4a", 0.1433, 0.1525, 0.792], ["H", "4a", 0.2793, 0.2795, 0.9469], ["H", "4a", 0.2969, 0.2904, 0.1651], ["H", "4a", 0.2977, 0.028, 0.813], ["H", "4a", 0.3077, 0.5024, 0.3105], ["H", "4a", 0.4306, 0.212, 0.3648], ["H", "4a", 0.4273, 0.3485, 0.0385], ["H", "4a", 0.4933, 0.2989, 0.717], ["F", "4a", 0.4316, 0.1583, 0.058]], "relaxed_in": "r²SCAN+rVV10", "starting_structure": "a measured one from the Crystallography Open Database"}, "values": {"gap_slope_with_pressure_meV_per_GPa": -77.8, "gap_slope_with_log_volume_eV": 0.87, "least_direct_gap_slope_with_log_volume_eV": 0.66, "hydrostatic_bulk_modulus_GPa": 11.2}, "ground_state": {"method": "r²SCAN+rVV10", "program": "dft", "energy_above_hull_meV_per_atom": 170, "band_gap_eV": 3.45, "magnetic_order": "none"}, "notes_on_the_results": {"notes": ["With 2% less and more volume (steps of 0.02 in ln V), and the shape and atoms relaxed, the pressure changes by +0.24 and −0.20 GPa, which is a bulk modulus of 11.2 GPa. Each 1% of volume changes a by 0.29%, b by 0.14% and c by 0.57%, and the angles too.", "The r²SCAN+rVV10 gap changes by −18 meV when squeezed and by +17 meV when stretched, so dE/d ln V is 0.87 eV and dE/dP is −77.8 meV per GPa.", "The least direct gap changes by −13 meV when squeezed and by +13 meV when stretched, so its dE/d ln V is 0.66 eV and its dE/dP is −58.9 meV per GPa.", "A slope of under 1 eV in the volume is within the method's error, so even its sign is unsure.", "The remaining notes are on the crystal's structure and ground state.", "Its volume ends 6% smaller than in the measured structure from which it began. The calculation leaves out thermal and zero-point expansion."]}, "run_times": {"this_property": ["r²SCAN+rVV10 relaxation in a fixed cell, 9 runs (58 atoms, 90 k-points): from 48 s (1 step) to 3.0 min (8 steps) on 16 vCPUs, summing to 14 min.", "r²SCAN+rVV10 single point with band energies, 3 runs (58 atoms, 3×3×3 k-mesh, bands at 32 k-points): 20 to 27 s each on 16 vCPUs (Intel Xeon), summing to 71 s.", "Together these used 3.9 vCPU-hours."]}}